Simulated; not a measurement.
{"formula": "Mn4ZnGaN2", "space_group": "P-6m2", "property": "relaxed structure and formation energy", "method": {"name": "r²SCAN", "program": "dft", "known_error": "On magnetic metals in our tests, it missed measured formation enthalpies by 0.08 eV per atom and volumes by 2% on average. Its competing phases and elements may have used any of our builds. Put on one zero, their energies agreed within 0.13 meV per atom in nine of ten, but about one magnetic run in fifty ended in another state."}, "notes": ["A learned potential took the relaxation's first steps, and DFT finished it. No distortion of lower symmetry was looked for, except any that an order of spins or orbitals brings, so the crystal may be unstable against one.", "The hull is built from a list of measured and predicted phases of these elements, in the same method. Most of those were relaxed by a learned potential and then loosely by DFT, which in a few left the potential's cell as it was.", "In our tests the cohesive energies of 22 transition metals missed by 0.4 eV per atom on average, and a compound carries its elements' errors in proportion.", "The states at the Fermi level are averaged over about 0.1 eV.", "A label such as Mn1 counts that element's sites, in the structure's order.", "Our list of phases has no other structure of this formula, so none was compared.", "r²SCAN can give a metal moments that are too large, or that the real one lacks, and can choose the wrong order.", "r²SCAN's large moments on Mn made several metals' volumes over 5% too large in our tests."], "structure": {"cell": {"a": 2.898, "c": 13.067}, "sites": [["Mn", "2g", 0, 0, 0.3391], ["Mn", "2h", "1/3", "2/3", 0.1631], ["Zn", "1a", 0, 0, 0], ["Ga", "1d", "1/3", "2/3", 0.5], ["N", "2i", "2/3", "1/3", 0.25]], "relaxed_in": "r²SCAN", "before_relaxation": {"source": "a calculated one from the Open Quantum Materials Database", "space_group": "P-6m2", "cell": {"a": 2.822, "c": 12.572}, "sites": [["Mn", "2g", 0, 0, 0.3383], ["Mn", "2h", "1/3", "2/3", 0.1669], ["Zn", "1a", 0, 0, 0], ["Ga", "1d", "1/3", "2/3", 0.5], ["N", "2i", "2/3", "1/3", 0.2506]]}}, "values": {"formation_energy_eV_per_atom": -0.4, "energy_above_hull_meV_per_atom": 31, "cohesive_energy_eV_per_atom": 3.75, "band_gap_eV": 0.0, "states_at_fermi_level_per_eV_per_atom": 0.46, "unenhanced_sommerfeld_coefficient_mJ_per_K2_per_mol_of_atoms": 1.08, "density_g_per_cm3": 6.69, "volume_Å3_per_atom": 11.88, "magnetic_order": "antiferromagnetic", "kind_of_order_is_decided_in_this_method": true, "net_moment_μB_per_formula_unit": 0.0, "dimensions_of_bonding": 3, "is_polar": false, "nearest_neighbours_Å": {"Mn–N": 2.02, "Mn–Ga": 2.69, "Mn–Zn": 2.71}, "neighbours": {"Mn1": "3 N at 2.04 Å, 3 Ga at 2.69 Å and 9 Mn (3 at 2.84 and 6 at 2.90 Å)", "Mn2": "3 N at 2.02 Å, 3 Zn at 2.71 Å and 9 Mn (3 at 2.84 and 6 at 2.90 Å)", "Zn": "6 Mn at 2.71 Å and 6 Zn at 2.90 Å [anticuboctahedron]", "Ga": "6 Mn at 2.69 Å and 6 Ga at 2.90 Å [anticuboctahedron]", "N": "6 Mn (3 at 2.02 and 3 at 2.04 Å) [NMn₆ octahedron]"}, "lowest_mixture_of_other_formulas": [{"formula": "Mn3N2", "space_group": "I4/mmm", "share_of_atoms": 0.583, "formation_energy_eV_per_atom": -0.585, "structure_is_from": "the Materials Project"}, {"formula": "MnGa", "space_group": "P4/mmm", "share_of_atoms": 0.217, "formation_energy_eV_per_atom": -0.236, "structure_is_from": "the Materials Project"}, {"formula": "MnZn3", "space_group": "Pm-3m", "share_of_atoms": 0.167, "formation_energy_eV_per_atom": -0.101, "structure_is_from": "the Materials Project"}, {"formula": "GaN", "space_group": "P6_3mc", "share_of_atoms": 0.033, "formation_energy_eV_per_atom": -0.653, "structure_is_from": "the Materials Project"}], "energy_above_that_mixture_meV_per_atom": 31}, "notes_on_the_results": {"notes": ["Through its 3 N, each Mn shares edges with 3 Mn, and corners with 9 Mn (Mn–N–Mn 91 to 179°). That count leaves out Zn and Ga.", "The formation energy is relative to antiferromagnetic δ-Mn (lower in r²SCAN than its usual form), hcp Zn, α-Ga and N₂ molecules.", "In its magnetic order, a distortion strains the crystal by up to 0.5% and shifts atoms by up to 0.06 Å, which is averaged out in the structure that is given. Before that averaging, Mn1 has 3 N (1 at 1.99 and 2 at 2.06 Å); Mn2 has 3 N (1 at 1.98 and 2 at 2.04 Å)."]}, "run_times": {"relaxation_and_ground_state": ["The learned potential PET-OMat, first guess at the structure, which DFT may not use (8 atoms): 8 s on 4 vCPUs (AMD EPYC).", "r²SCAN single point, 24 runs (spin-polarised): from 14 s (8 atoms, 128 k-points) to 73 s (8 atoms, 1,156 k-points) on 4 vCPUs (Intel Xeon), summing to 11 min.", "r²SCAN single point, 20 runs (16 atoms, spin-polarised): from 11 s (288 k-points, light settings) to 50 s (480 k-points) on 16 vCPUs (Intel Xeon), summing to 8.2 min.", "r²SCAN relaxation, 9 runs (spin-polarised): from 17 s (8 atoms, 507 k-points, 7 steps) to 59 s (16 atoms, 216 k-points, 8 steps) on 16 vCPUs (Intel Xeon), summing to 5.7 min.", "r²SCAN single point with band energies (16 atoms, 468 k-points, bands at 240 k-points, spin-polarised): 2.0 min on 16 vCPUs (Intel Xeon).", "Together these used 5.0 vCPU-hours."]}}